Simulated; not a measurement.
{"series": "Permittivity and gap: perovskite SrTiO₃ with 4 M for Sr in 8 formula units, with its cations in a quasi-random order, as a (001) film at +2% biaxial strain", "what_changes": "M", "about": "These values are gathered from the members' own records, and the series may have further members that aren't given here. A pair of members is compared in the methods that have both. The methods disagree on it if two put it in opposite orders, each by more than any stated margin, and it's otherwise too close to tell if one is within that margin. Signs are counted likewise. A percentage is null where the mean size is within the margin. Agreement between methods doesn't show that they're right.", "quantities": [{"quantity": "1000 over the static permittivity normal to the film", "methods_and_checks": ["DFT in VASP at 0 K, in small ordered cells, from structures that the learned potential PET-MAD proposed. Each functional has its own relaxations. A ferroelectric cell's permittivity is that of one frozen domain. So a dopant or strain that makes it more polar can lower it here, and yet raise it at room temperature, by bringing the Curie point nearer. No such permittivity has a check against measurements. Of the checks against measurements that bear on such cells, r²SCAN+rVV10 passed 2 and missed 4, as the members' records say. It missed the check of changes with doping and alloying. A doped cell is one arrangement in one shape of cell, either of which can decide the sign of a change. Undoped SrTiO₃ is slightly ferroelectric here in r²SCAN+rVV10 and PBEsol, but not in the LDA, so a change that undoes this can raise its permittivity. The real crystal isn't polar even when cold, because of its ions' quantum motion, which is left out here."], "members": [{"member": "Ba", "note": "As the cell repeats, its added Ba atoms form an endless network of sites under 4 Å apart. By formal charges, its ions' shifts give a polarisation in µC/cm² of 26.9 in r²SCAN+rVV10, 27.9 in PBEsol and 24.8 in the LDA. Its own record lists a doubt.", "r²SCAN+rVV10": 9.3, "PBEsol": 9.0, "LDA": 10.5}, {"member": "Ca", "note": "As the cell repeats, its added Ca atoms form an endless network of sites under 4 Å apart. Its own record lists a doubt."}]}, {"quantity": "1000 over the mean static permittivity", "methods_and_checks": ["DFT in VASP at 0 K, in small ordered cells, from structures that the learned potential PET-MAD proposed. Each functional has its own relaxations. A ferroelectric cell's permittivity is that of one frozen domain. So a dopant or strain that makes it more polar can lower it here, and yet raise it at room temperature, by bringing the Curie point nearer. No such permittivity has a check against measurements. Of the checks against measurements that bear on such cells, r²SCAN+rVV10 passed 2 and missed 4, as the members' records say. It missed the check of changes with doping and alloying. A doped cell is one arrangement in one shape of cell, either of which can decide the sign of a change. Undoped SrTiO₃ is slightly ferroelectric here in r²SCAN+rVV10 and PBEsol, but not in the LDA, so a change that undoes this can raise its permittivity. The real crystal isn't polar even when cold, because of its ions' quantum motion, which is left out here."], "members": [{"member": "Ba", "note": "As the cell repeats, its added Ba atoms form an endless network of sites under 4 Å apart. By formal charges, its ions' shifts give a polarisation in µC/cm² of 26.9 in r²SCAN+rVV10, 27.9 in PBEsol and 24.8 in the LDA. Its own record lists a doubt.", "r²SCAN+rVV10": 15.9, "PBEsol": 15.0, "LDA": 14.9}, {"member": "Ca", "note": "As the cell repeats, its added Ca atoms form an endless network of sites under 4 Å apart. Its own record lists a doubt."}]}, {"quantity": "the permittivity between fields of ±1 MV/cm normal to the film", "methods_and_checks": ["DFT in VASP at 0 K, in small ordered cells, from structures that the learned potential PET-MAD proposed. Each functional has its own relaxations. Of the checks against measurements that bear on such cells, r²SCAN+rVV10 passed none and missed 1, as the members' records say. A doped cell is one arrangement in one shape of cell, either of which can decide the sign of a change."], "members": [{"member": "Ba", "note": "As the cell repeats, its added Ba atoms form an endless network of sites under 4 Å apart. Its own record lists a doubt.", "r²SCAN+rVV10": 99.1, "PBEsol": 102.0, "LDA": 88.9}, {"member": "Ca", "note": "As the cell repeats, its added Ca atoms form an endless network of sites under 4 Å apart. Its own record lists a doubt."}]}, {"quantity": "the gap, in eV", "methods_and_checks": ["DFT in VASP at 0 K, in small ordered cells, from structures that the learned potential PET-MAD proposed. Each functional has its own relaxations, but for the hybrids and any G₀W₀, which are on the r²SCAN+rVV10 structures. Of the checks against measurements that bear on such cells, HSE06 passed 1 and missed none, as the members' records say. A doped cell is one arrangement in one shape of cell, either of which can decide the sign of a change."], "members": [{"member": "Ba", "note": "As the cell repeats, its added Ba atoms form an endless network of sites under 4 Å apart. Its own record lists a doubt.", "r²SCAN+rVV10": 2.61, "PBEsol": 2.21, "LDA": 2.11, "HSE06": 3.73, "dielectric-dependent hybrid": 3.78}, {"member": "Ca", "note": "As the cell repeats, its added Ca atoms form an endless network of sites under 4 Å apart. Its own record lists a doubt.", "r²SCAN+rVV10": 2.67, "PBEsol": 2.34, "LDA": 2.23, "HSE06": 3.83, "dielectric-dependent hybrid": 3.9}], "agreement": {"margin": 0.02, "all methods": {"on_each_member's_sign": {"agree": 2, "disagree": 0}, "on_each_pair's_order": {"agree": 1, "disagree": 0}}, "PBEsol against r²SCAN+rVV10": {"on_each_member's_sign": {"agree": 2, "disagree": 0}, "on_each_pair's_order": {"agree": 1, "disagree": 0}, "mean_difference": -0.365, "mean_absolute_difference_as_percent_of_the_mean_size": 13.8, "mean_absolute_difference_in_changes_between_members_as_percent_of_their_mean_size": 116.7}, "LDA against r²SCAN+rVV10": {"on_each_member's_sign": {"agree": 2, "disagree": 0}, "on_each_pair's_order": {"agree": 1, "disagree": 0}, "mean_difference": -0.47, "mean_absolute_difference_as_percent_of_the_mean_size": 17.8, "mean_absolute_difference_in_changes_between_members_as_percent_of_their_mean_size": 100.0}, "HSE06 against r²SCAN+rVV10": {"on_each_member's_sign": {"agree": 2, "disagree": 0}, "on_each_pair's_order": {"agree": 1, "disagree": 0}, "mean_difference": 1.14, "mean_absolute_difference_as_percent_of_the_mean_size": 43.2, "mean_absolute_difference_in_changes_between_members_as_percent_of_their_mean_size": 66.7}, "dielectric-dependent hybrid against r²SCAN+rVV10": {"on_each_member's_sign": {"agree": 2, "disagree": 0}, "on_each_pair's_order": {"agree": 1, "disagree": 0}, "mean_difference": 1.2, "mean_absolute_difference_as_percent_of_the_mean_size": 45.5, "mean_absolute_difference_in_changes_between_members_as_percent_of_their_mean_size": 100.0}}}]}